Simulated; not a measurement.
{"formula": "RhPd4Pt5", "space_group": "P4/mmm", "property": "optical response and colour of a metal", "method": {"name": "r²SCAN", "program": "dft", "known_error": "In our tests on 21 metals, its reflectance near 633 nm missed the measured one by 4 percentage points in the median, but by 19 to 28 in copper, TiN and AuAl₂, and in an earlier test by 38 in VN."}, "notes": ["The spectrum is that of independent particles, without local fields or spin–orbit coupling. The free electrons' damping isn't calculated, but taken as 0.1 eV. The transitions between bands are smeared by 0.1 eV, and their lifetimes, which would smooth peaks and dips, are left out.", "A reflectance is a flat surface's at normal incidence, and the colour is that of its mirror reflection in daylight. They and ε are means over polarisations. The film is free-standing and has that mean ε, and the sunlight is AM1.5G. The sphere is far smaller than the wavelength, and a value for a range is a mean over photon energy.", "These are the figures of the magnetic order that is given, and can change much with that order. The plasma energy and colour can be far off if the moments are false.", "The lowest plasmon is taken as the first energy at which ε₁ rises through zero with an ε₂ under 2, or under 5 if that zero is sharp.", "The remaining notes are on the crystal's structure and ground state.", "The magnetic orders were compared without spin–orbit coupling, which is strong on Rh, and can change which is lowest.", "r²SCAN can give a metal moments that are too large, or that the real one lacks, and can choose the wrong order."], "structure": {"cell": {"a": 2.759, "c": 19.704}, "sites": [["Rh", "1a", 0, 0, 0], ["Pd", "2g", 0, 0, 0.1986], ["Pd", "2g", 0, 0, 0.3998], ["Pt", "1d", 0.5, 0.5, 0.5], ["Pt", "2h", 0.5, 0.5, 0.097], ["Pt", "2h", 0.5, 0.5, 0.2996]], "relaxed_in": "r²SCAN", "starting_structure": "a calculated one from the Alexandria database"}, "values": {"unscreened_plasma_energy_of_free_electrons_eV": 6.62, "least_unscreened_plasma_energy_over_polarisations_eV": 5.79, "polarisation_of_plasmon_and_onset": "across c", "lowest_plasmon_eV": null, "interband_onset_eV": null, "reflectance_percent": {"450 nm": 70, "550 nm": 75, "633 nm": 78, "650 nm": 78}, "permittivity_at_633_nm": {"ε1": -23, "ε2": 22}, "interband_ε2": {"0.5 eV": 138, "0.75 eV": 77, "1 eV": 52, "1.25 eV": 39, "1.5 eV": 31, "2 eV": 21, "3 eV": 12, "5 eV": 4.3}, "plasmonic_quality_−ε1/ε2_at_633_nm": 1.1, "colour_CIELAB": {"L*": 89, "a*": 0, "b*": 4, "C*": 4}, "sunlight_absorbed_by_an_opaque_piece_percent": 21, "daylight_through_a_10_nm_film_percent": 18, "width_of_hyperbolic_range_eV": 0.0, "absorption_of_a_small_sphere_in_water_um2_per_um3": {"400 to 700 nm": 11, "700 to 1350 nm": 2.1}, "mean_interband_ε2_from_800_to_2500_nm": 60}, "ground_state": {"method": "r²SCAN", "program": "dft", "energy_above_hull_meV_per_atom": 2, "magnetic_order": "ferromagnetic"}, "notes_on_the_results": {"notes": ["The free electrons' plasma energy is 6.62 eV (7.0 across c and 5.8 along c). The plasmon is given for light polarised across c, where the crystal conducts best. That polarisation's ε₁ first rises through zero at 7.75 eV, but with an ε₂ of 2.8 that is too damped to count as a plasmon. With such a loss a zero counts only if its width is under a fifth of its energy, and this one's width is 5.78 eV. That polarisation has no plasmon up to 24 eV.", "For light polarised across c, the ε₂ of the transitions between bands is already over 1 at 0.3 eV, the lowest energy that is looked at, so no onset is given.", "The absorption of a small sphere of it in water has no strong, clear peak between 0.5 and 5 eV, but rises to 124 μm² per μm³ by 5 eV. The sphere's plasmon needs ε₁ near −3.5 and a small ε₂.", "From 7.52 eV to 7.74 eV, ε₁ is negative for one polarisation and positive for another. But to count as hyperbolic it has to be larger in size than ε₂ in both, and no such range is 0.05 eV wide. Within that stretch it comes nearest at 7.62 eV, where ε is −0.11 + 2.9i across c and 0.10 + 2.7i along c."]}, "run_times": {"this_property": ["r²SCAN single point with independent-particle optics (10 atoms, 676 k-points, 338-point k-mesh for the optics, 192 bands, k·p interpolation between the k-points, spin-polarised): 1.9 min on 16 vCPUs (AMD EPYC)."]}}